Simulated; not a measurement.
{"series": "Al adatoms at steps of Pd", "what_changes": "the step", "about": "These values are gathered from the members' own records, and the series may have further members that aren't given here. A pair of members is compared in the methods that have both. The methods disagree on it if two put it in opposite orders, each by more than any stated margin, and it's otherwise too close to tell if one is within that margin. Signs are counted likewise. A percentage is null where the mean size is within the margin. Agreement between methods doesn't show that they're right.", "quantities": [{"quantity": "barrier for hopping along the step's foot, in eV", "methods_and_checks": ["Plane-wave PAW in the DFT code. Sites and paths were searched on a learned potential that was corrected to each member's first method, and were converged in every semilocal one, while any hybrid's values are single points. The steps lie only four to six rows apart, and wider terraces weren't tried. That, the slab's thinness and its k-mesh can each move a small value by a large part of itself. A barrier for hopping is the highest saddle on the lowest route that was found from the adatom's lowest site to a copy of it, less that site's energy. Against 5 measured barriers along steps, r²SCAN+rVV10's median error is 35% (0.27 eV), and against 10 measured Ehrlich–Schwoebel barriers it is 0.15 eV (120% of their mean size), with 0.68 eV the worst. PBEsol's are 39% and 136%, and RPBE's 30% and 98%. Always guessing the median measured value would err by 18% and 0.05 eV (44%), so both miss our marks. It was noticed afterwards that one measured descent probably counts from a trap at the step's brink. Counted so, r²SCAN+rVV10's median error falls to 0.10 eV (85%), which still misses. Real steps have kinks, at which descent can be easier."], "members": [{"member": "a B step (with a triangular microfacet) of Pd(111)", "note": "Its own record lists a doubt, and the adatom is only metastable on the surface.", "PBEsol": 0.313, "r²SCAN+rVV10": 0.327, "RPBE": 0.272}, {"member": "a close-packed step of Pd(100)", "note": "Its own record lists a doubt.", "PBEsol": 0.702, "r²SCAN+rVV10": 0.711, "RPBE": 0.672}, {"member": "an A step (with a square microfacet) of Pd(111)", "note": "Its own record lists a doubt, and the adatom is only metastable on the surface.", "PBEsol": 0.608, "r²SCAN+rVV10": 0.592, "RPBE": 0.59}], "agreement": {"margin": 0.02, "all methods": {"on_each_member's_sign": {"agree": 3, "disagree": 0}, "on_each_pair's_order": {"agree": 3, "disagree": 0}}, "r²SCAN+rVV10 against PBEsol": {"on_each_member's_sign": {"agree": 3, "disagree": 0}, "on_each_pair's_order": {"agree": 3, "disagree": 0}, "mean_difference": 0.00233, "mean_absolute_difference_as_percent_of_the_mean_size": 2.4, "mean_absolute_difference_in_changes_between_members_as_percent_of_their_mean_size": 7.7}, "RPBE against PBEsol": {"on_each_member's_sign": {"agree": 3, "disagree": 0}, "on_each_pair's_order": {"agree": 3, "disagree": 0}, "mean_difference": -0.0297, "mean_absolute_difference_as_percent_of_the_mean_size": 5.5, "mean_absolute_difference_in_changes_between_members_as_percent_of_their_mean_size": 5.9}}}, {"quantity": "Ehrlich–Schwoebel barrier, by a hop, in eV", "methods_and_checks": ["Plane-wave PAW in the DFT code. Sites and paths were searched on a learned potential that was corrected to each member's first method, and were converged in every semilocal one, while any hybrid's values are single points. The steps lie only four to six rows apart, and wider terraces weren't tried. That, the slab's thinness and its k-mesh can each move a small value by a large part of itself. An Ehrlich–Schwoebel barrier is the descent's saddle less that of the terrace's hop. Against 5 measured barriers along steps, r²SCAN+rVV10's median error is 35% (0.27 eV), and against 10 measured Ehrlich–Schwoebel barriers it is 0.15 eV (120% of their mean size), with 0.68 eV the worst. PBEsol's are 39% and 136%, and RPBE's 30% and 98%. Always guessing the median measured value would err by 18% and 0.05 eV (44%), so both miss our marks. It was noticed afterwards that one measured descent probably counts from a trap at the step's brink. Counted so, r²SCAN+rVV10's median error falls to 0.10 eV (85%), which still misses. Real steps have kinks, at which descent can be easier."], "members": [{"member": "a B step (with a triangular microfacet) of Pd(111)", "note": "Its own record lists a doubt, and the adatom is only metastable on the surface.", "PBEsol": 0.508, "r²SCAN+rVV10": 0.489, "RPBE": 0.422}, {"member": "a close-packed step of Pd(100)", "note": "Its own record lists a doubt.", "PBEsol": 0.273, "r²SCAN+rVV10": 0.301, "RPBE": 0.21}, {"member": "an A step (with a square microfacet) of Pd(111)", "note": "Its own record lists a doubt, and the adatom is only metastable on the surface.", "PBEsol": 0.549, "r²SCAN+rVV10": 0.559, "RPBE": 0.477}], "agreement": {"margin": 0.02, "all methods": {"on_each_member's_sign": {"agree": 3, "disagree": 0}, "on_each_pair's_order": {"agree": 3, "disagree": 0}}, "r²SCAN+rVV10 against PBEsol": {"on_each_member's_sign": {"agree": 3, "disagree": 0}, "on_each_pair's_order": {"agree": 3, "disagree": 0}, "mean_difference": 0.00633, "mean_absolute_difference_as_percent_of_the_mean_size": 4.3, "mean_absolute_difference_in_changes_between_members_as_percent_of_their_mean_size": 17.0}, "RPBE against PBEsol": {"on_each_member's_sign": {"agree": 3, "disagree": 0}, "on_each_pair's_order": {"agree": 3, "disagree": 0}, "mean_difference": -0.0737, "mean_absolute_difference_as_percent_of_the_mean_size": 16.6, "mean_absolute_difference_in_changes_between_members_as_percent_of_their_mean_size": 8.3}}}, {"quantity": "Ehrlich–Schwoebel barrier, by exchange, in eV", "methods_and_checks": ["Plane-wave PAW in the DFT code. Sites and paths were searched on a learned potential that was corrected to each member's first method, and were converged in every semilocal one, while any hybrid's values are single points. The steps lie only four to six rows apart, and wider terraces weren't tried. That, the slab's thinness and its k-mesh can each move a small value by a large part of itself. An Ehrlich–Schwoebel barrier is the descent's saddle less that of the terrace's hop. Against 5 measured barriers along steps, r²SCAN+rVV10's median error is 35% (0.27 eV), and against 10 measured Ehrlich–Schwoebel barriers it is 0.15 eV (120% of their mean size), with 0.68 eV the worst. PBEsol's are 39% and 136%, and RPBE's 30% and 98%. Always guessing the median measured value would err by 18% and 0.05 eV (44%), so both miss our marks. It was noticed afterwards that one measured descent probably counts from a trap at the step's brink. Counted so, r²SCAN+rVV10's median error falls to 0.10 eV (85%), which still misses. Real steps have kinks, at which descent can be easier."], "members": [{"member": "a B step (with a triangular microfacet) of Pd(111)", "note": "Its own record lists a doubt, and the adatom is only metastable on the surface.", "PBEsol": -0.017, "r²SCAN+rVV10": -0.036, "RPBE": -0.064}, {"member": "a close-packed step of Pd(100)", "note": "Its own record lists a doubt.", "PBEsol": -0.717, "r²SCAN+rVV10": -0.732, "RPBE": -0.86}, {"member": "an A step (with a square microfacet) of Pd(111)", "note": "Its own record lists a doubt, and the adatom is only metastable on the surface.", "PBEsol": 0.051, "r²SCAN+rVV10": 0.018, "RPBE": -0.021}], "agreement": {"margin": 0.02, "all methods": {"on_each_member's_sign": {"agree": 1, "disagree": 1, "too_close_to_tell": 1}, "on_each_pair's_order": {"agree": 3, "disagree": 0}}, "r²SCAN+rVV10 against PBEsol": {"on_each_member's_sign": {"agree": 1, "disagree": 0, "too_close_to_tell": 2}, "on_each_pair's_order": {"agree": 3, "disagree": 0}, "mean_difference": -0.0223, "mean_absolute_difference_as_percent_of_the_mean_size": 8.5, "mean_absolute_difference_in_changes_between_members_as_percent_of_their_mean_size": 2.3}, "RPBE against PBEsol": {"on_each_member's_sign": {"agree": 1, "disagree": 1, "too_close_to_tell": 1}, "on_each_pair's_order": {"agree": 3, "disagree": 0}, "mean_difference": -0.0873, "mean_absolute_difference_as_percent_of_the_mean_size": 33.4, "mean_absolute_difference_in_changes_between_members_as_percent_of_their_mean_size": 12.5}}}, {"quantity": "energy at the step's foot, from the terrace, in eV", "methods_and_checks": ["Plane-wave PAW in the DFT code. Sites and paths were searched on a learned potential that was corrected to each member's first method, and were converged in every semilocal one, while any hybrid's values are single points. The steps lie only four to six rows apart, and wider terraces weren't tried. That, the slab's thinness and its k-mesh can each move a small value by a large part of itself. It is negative where the step's foot binds the adatom more strongly than the terrace does. It wasn't checked against measurements."], "members": [{"member": "a B step (with a triangular microfacet) of Pd(111)", "note": "Its own record lists a doubt, and the adatom is only metastable on the surface.", "PBEsol": -1.007, "r²SCAN+rVV10": -1.013, "RPBE": -0.898}, {"member": "a close-packed step of Pd(100)", "note": "Its own record lists a doubt.", "PBEsol": -0.428, "r²SCAN+rVV10": -0.367, "RPBE": -0.334}, {"member": "an A step (with a square microfacet) of Pd(111)", "note": "Its own record lists a doubt, and the adatom is only metastable on the surface.", "PBEsol": -1.122, "r²SCAN+rVV10": -1.098, "RPBE": -1.009}], "agreement": {"margin": 0.02, "all methods": {"on_each_member's_sign": {"agree": 3, "disagree": 0}, "on_each_pair's_order": {"agree": 3, "disagree": 0}}, "r²SCAN+rVV10 against PBEsol": {"on_each_member's_sign": {"agree": 3, "disagree": 0}, "on_each_pair's_order": {"agree": 3, "disagree": 0}, "mean_difference": 0.0263, "mean_absolute_difference_as_percent_of_the_mean_size": 3.6, "mean_absolute_difference_in_changes_between_members_as_percent_of_their_mean_size": 9.7}, "RPBE against PBEsol": {"on_each_member's_sign": {"agree": 3, "disagree": 0}, "on_each_pair's_order": {"agree": 3, "disagree": 0}, "mean_difference": 0.105, "mean_absolute_difference_as_percent_of_the_mean_size": 12.4, "mean_absolute_difference_in_changes_between_members_as_percent_of_their_mean_size": 2.7}}}, {"quantity": "adsorption energy at the step's foot, in eV", "methods_and_checks": ["Plane-wave PAW in the DFT code. Sites and paths were searched on a learned potential that was corrected to each member's first method, and were converged in every semilocal one, while any hybrid's values are single points. The steps lie only four to six rows apart, and wider terraces weren't tried. That, the slab's thinness and its k-mesh can each move a small value by a large part of itself. An adsorption energy is from the clean slab and the free atom, and is negative where the atom binds. Against 26 measured adsorption energies of metal atoms, nearly all on metals, r²SCAN+rVV10's median error is 26% (0.53 eV; always guessing the measured median gives 15%), and it binds too strongly in 21. That misses our mark of 10%."], "members": [{"member": "a B step (with a triangular microfacet) of Pd(111)", "note": "Its own record lists a doubt, and the adatom is only metastable on the surface.", "PBEsol": -5.992, "r²SCAN+rVV10": -5.895, "RPBE": -5.025}, {"member": "a close-packed step of Pd(100)", "note": "Its own record lists a doubt.", "PBEsol": -6.174, "r²SCAN+rVV10": -6.056, "RPBE": -5.199}, {"member": "an A step (with a square microfacet) of Pd(111)", "note": "Its own record lists a doubt, and the adatom is only metastable on the surface.", "PBEsol": -6.148, "r²SCAN+rVV10": -6.017, "RPBE": -5.171}], "agreement": {"margin": 0.02, "all methods": {"on_each_member's_sign": {"agree": 3, "disagree": 0}, "on_each_pair's_order": {"agree": 3, "disagree": 0}}, "r²SCAN+rVV10 against PBEsol": {"on_each_member's_sign": {"agree": 3, "disagree": 0}, "on_each_pair's_order": {"agree": 3, "disagree": 0}, "mean_difference": 0.115, "mean_absolute_difference_as_percent_of_the_mean_size": 1.9, "mean_absolute_difference_in_changes_between_members_as_percent_of_their_mean_size": 18.7}, "RPBE against PBEsol": {"on_each_member's_sign": {"agree": 3, "disagree": 0}, "on_each_pair's_order": {"agree": 3, "disagree": 0}, "mean_difference": 0.973, "mean_absolute_difference_as_percent_of_the_mean_size": 15.9, "mean_absolute_difference_in_changes_between_members_as_percent_of_their_mean_size": 5.5}}}]}